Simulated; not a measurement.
{"formula": "MgPd3Pt6", "space_group": "P2_1/m", "property": "electric field gradients and quadrupole couplings", "method": {"name": "r²SCAN", "program": "our DFT code", "known_error": "These runs use's own PAW data, which differ from the ground state's."}, "notes": ["The gradients are for atoms at rest. Vzz is the tensor's principal value of largest size. A coupling is the size of eQVzz/h, for the isotope's tabulated quadrupole moment Q (Stone, IAEA, INDC(NDS)-0833, 2021). A site's number counts its element's sites in the structure's order.", "Spin–orbit coupling is left out, which can move the gradients at and beside Pt. In our tests it moved some heavy elements' by next to nothing, and Bi's in Bi₂Se₃ by over half."], "caution": "Some of these results are doubtful; see the notes after them.", "structure": {"cell": {"a": 8.783, "b": 3.931, "c": 8.768, "beta": 90.17}, "sites": [["Mg", "2e", 0.1074, 0.25, 0.0546], ["Pd", "2e", 0.2985, 0.25, 0.651], ["Pd", "2e", 0.5034, 0.25, 0.2502], ["Pd", "2e", 0.8978, 0.25, 0.4501], ["Pt", "2e", 0.0019, 0.25, 0.7553], ["Pt", "2e", 0.1986, 0.25, 0.3488], ["Pt", "2e", 0.3987, 0.25, 0.9507], ["Pt", "2e", 0.5987, 0.25, 0.5526], ["Pt", "2e", 0.7038, 0.25, 0.8499], ["Pt", "2e", 0.806, 0.25, 0.1452]], "relaxed_in": "r²SCAN", "starting_structure": "a calculated one from the Alexandria database"}, "values": {"sites": {"Mg": {"Vzz_1e21_V_per_m2": -0.51, "asymmetry": 0.41, "isotope": "25Mg", "quadrupole_coupling_size_MHz": 2.48, "highest_NQR_line_MHz": 0.721}, "Pd1": {"Vzz_1e21_V_per_m2": 2.48, "asymmetry": 0.55, "isotope": "105Pd", "quadrupole_coupling_size_MHz": 39.6, "highest_NQR_line_MHz": 11.3}, "Pd2": {"Vzz_1e21_V_per_m2": -2.54, "asymmetry": 0.83, "isotope": "105Pd", "quadrupole_coupling_size_MHz": 40.5, "highest_NQR_line_MHz": 11.0}, "Pd3": {"Vzz_1e21_V_per_m2": 1.06, "asymmetry": 0.69, "isotope": "105Pd", "quadrupole_coupling_size_MHz": 16.9, "highest_NQR_line_MHz": 4.71}, "Pt1": {"Vzz_1e21_V_per_m2": 2.3, "asymmetry": 0.73, "Vzz_axis": "along c"}, "Pt2": {"Vzz_1e21_V_per_m2": 0.69, "asymmetry": 0.93, "Vzz_axis": "along its bonds to Mg and Pd"}, "Pt3": {"Vzz_1e21_V_per_m2": 1.82, "asymmetry": 0.16, "Vzz_axis": "at 19° to its shortest bond (to Mg)"}, "Pt4": {"Vzz_1e21_V_per_m2": 2.71, "asymmetry": 0.2, "Vzz_axis": "at 26° to its shortest bond (to Pt)"}, "Pt5": {"Vzz_1e21_V_per_m2": -1.52, "asymmetry": 0.08, "Vzz_axis": "at 47° to its shortest bond (to Mg)"}, "Pt6": {"Vzz_1e21_V_per_m2": 1.21, "asymmetry": 0.58, "Vzz_axis": "at 89° to its shortest bond (to Pt)"}}}, "ground_state": {"method": "r²SCAN", "program": "our DFT code", "energy_above_hull_meV_per_atom": 41, "magnetic_order": "none"}, "notes_on_the_results": {"notes": ["At Pt1, a coarser mesh of k-points changes the gradient by 6%.", "At Pt2, a coarser mesh of k-points changes the gradient by 20%.", "At Pt3, a coarser mesh of k-points changes the gradient by 8%.", "At Pt4, a coarser mesh of k-points changes the gradient by 6%.", "At Pt5, a coarser mesh of k-points changes the gradient by 14%.", "By Löwdin's projections in our DFT code, Pt1's d orbitals hold 9.09 electrons, and dxy + dx²−y² − (dxz + dyz)/2 − dz² is −0.15, with z along the axis of Vzz; Pt3's d orbitals hold 9.01 electrons, and dxy + dx²−y² − (dxz + dyz)/2 − dz² is −0.05, with z along the axis of Vzz; Pt4's d orbitals hold 8.97 electrons, and dxy + dx²−y² − (dxz + dyz)/2 − dz² is +0.07, with z along the axis of Vzz. These counts move charge from anions to cations, so they compare only between sites with like neighbours, and to about 0.03 electron. A positive imbalance makes Vzz more positive, but uneven p orbitals, which aren't counted, often outweigh it.", "The gradient at Pd1, Pd2, Pd3, Pt1, Pt2, Pt3, Pt4, Pt5 and Pt6 is what is left of large parts that cancel. In our repeats of gradients over 0.3 × 10²¹ V/m² that passed our other checks, our DFT code's and VASP's sizes differed by over a quarter at 3 of 36 sites of Pd.", "At Mg, Pd1, Pd2 and Pd3, a coarser mesh of k-points may change the gradient by up to a quarter, or by 0.04 × 10²¹ V/m² where it is small.", "We haven't compared a gradient at Pt1, Pt2, Pt3, Pt4, Pt5 and Pt6 with measurement, so the known error doesn't cover it.", "Where the asymmetry is near 1, Vzz's sign and axis say little."]}, "run_times": {"this_property": ["Our DFT code, r²SCAN single point with electric field gradients (20 atoms, 624 k-points): 2.0 min on 16 vCPUs (Intel Xeon).", "Our DFT code, r²SCAN single point with electric field gradients on a coarser k-mesh as a check (20 atoms, 288 k-points): 4.0 min on 4 vCPUs (Intel Xeon).", "Our DFT code, r²SCAN single point (20 atoms, 288 k-points): 77 s on 16 vCPUs (Intel Xeon).", "Together these used 69 vCPU-minutes."]}}